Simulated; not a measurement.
{"formula": "Cm3Os2O10", "space_group": "P-1", "property": "relaxed structure and formation energy", "method": {"name": "r²SCAN", "program": "dft", "known_error": "On compounds of Pa to Cm in our tests, with or without rVV10, it missed over 50 measured formation enthalpies by 0.07 to 0.08 eV per atom and 147 volumes by 2.2% on average."}, "notes": ["DFT took every step of the relaxation. No distortion of lower symmetry was looked for, except any that an order of spins or orbitals brings, so the crystal may be unstable against one.", "The values with spin–orbit coupling rest on a further run, with no atom moved and the spins started along c. All the others leave it out. With Pa to Cm we haven't tested the coupling's effect on the formation energy against measurement, and it can differ much between functionals and between programs.", "The hull is built from a list of measured and predicted phases of these elements, in the same method. Most of those were relaxed by a learned potential and then loosely by DFT, which in a few left the potential's cell as it was.", "In our tests the cohesive energies of 22 transition metals missed by 0.4 eV per atom on average, and a compound carries its elements' errors in proportion.", "In our tests the cohesive energies of Th to Cm missed by up to 1 eV per atom.", "The density takes Cm's mass number as 247.", "A label such as Cm1 counts that element's sites, in the structure's order.", "Nearly all the compounds of Cm from which the hull is built are copies of like elements' compounds, so a missing competing phase is likelier than usual.", "Curium has no stable isotope, so this crystal is radioactive.", "Without a U, r²SCAN can turn an insulating oxide or halide with moments into a metal.", "r²SCAN can choose the wrong magnetic order in a metal."], "caution": "Some of these results are doubtful; see the notes after them.", "values": {"formation_energy_eV_per_atom": -2.383, "energy_above_hull_meV_per_atom": 0, "cohesive_energy_eV_per_atom": 6.12, "band_gap_eV": 0.0, "states_at_fermi_level_per_eV_per_atom": 0.06, "unenhanced_sommerfeld_coefficient_mJ_per_K2_per_mol_of_atoms": 0.15, "density_g_per_cm3": 11.3, "volume_Å3_per_atom": 12.55, "magnetic_order": "antiferromagnetic", "kind_of_order_is_decided_in_this_method": true, "net_moment_μB_per_formula_unit": 0.0, "formation_energy_with_spin_orbit_eV_per_atom": -2.37, "band_gap_with_spin_orbit_eV": 0.0, "states_at_fermi_level_with_spin_orbit_per_eV_per_atom": 0.11, "dimensions_of_bonding": 3, "is_polar": false, "nearest_neighbours_Å": {"Os–O": 1.88, "Cm–O": 2.33}, "neighbours": {"Cm1": "8 O (2 at 2.39, 4 at 2.42 and 2 at 2.54 Å) [CmO₈ cube]", "Cm2": "12 O (7 at 2.33 to 2.75 and 5 at 3.08 to 3.26 Å)", "Os": "6 O at 1.88 to 1.98 Å and 1 Os at 2.39 Å [OsO₆ octahedron, angles 82 to 106°]", "O1 and O3": "1 Os at 1.88 to 1.96 Å and 2 Cm at 2.33 to 2.48 Å", "O2": "1 Os at 1.95 Å and 3 Cm (1 at 2.34, 1 at 2.39 and 1 at 2.46 Å)", "O4": "1 Os at 1.93 Å and 3 Cm (1 at 2.39, 1 at 2.42 and 1 at 2.75 Å)", "O5": "2 Os at 1.97 and 1.98 Å (74° apart) and 2 Cm at 2.54 and 3.12 Å"}, "shortest_distances_of_other_pairs_Å": {"Cm–Os": 3.34, "Cm–Cm": 3.75}, "lowest_mixture_of_other_formulas": [{"formula": "Cm3OsO7", "space_group": "Pna2_1", "share_of_atoms": 0.489, "formation_energy_eV_per_atom": -2.834, "structure_is_by_analogy": true}, {"formula": "CmOsO4", "space_group": "Pna2_1", "share_of_atoms": 0.4, "formation_energy_eV_per_atom": -2.194, "structure_is_by_analogy": true}, {"formula": "OsO4", "space_group": "C2/c", "share_of_atoms": 0.111, "formation_energy_eV_per_atom": -1.023, "structure_is_from": "the Materials Project"}], "energy_above_that_mixture_meV_per_atom": -7}, "structure": {"cell": {"a": 5.436, "b": 5.445, "c": 7.077, "alpha": 72.06, "beta": 71.62, "gamma": 89.27}, "sites": [["Cm", "1a", 0, 0, 0], ["Cm", "2i", 0.2557, 0.7469, 0.518], ["Os", "2i", 0.3666, 0.3696, 0.1717], ["O", "2i", 0.0818, 0.5708, 0.1871], ["O", "2i", 0.1122, 0.0686, 0.2817], ["O", "2i", 0.31, 0.3462, 0.4639], ["O", "2i", 0.3771, 0.8664, 0.7763], ["O", "2i", 0.3897, 0.3213, 0.9021]], "relaxed_in": "r²SCAN", "before_relaxation": {"source": "a guess, made by putting other elements into another crystal's structure, with its cell estimated from like compounds, by learned potentials and a fit to DFT's volumes", "space_group": "C2/m", "cell": {"a": 7.685, "b": 7.724, "c": 6.914, "beta": 115.17}, "sites": [["Cm", "2a", 0, 0, 0], ["Cm", "4h", 0, 0.2518, 0.5], ["Os", "4i", 0.3711, 0, 0.8223], ["O", "4i", 0.0921, 0, 0.7141], ["O", "4i", 0.3361, 0, 0.5284], ["O", "4i", 0.3478, 0, 0.0946], ["O", "8j", 0.1417, 0.2531, 0.2192]]}}, "notes_on_the_results": {"notes": ["The states at the Fermi level are averaged over about 0.1 eV. Its bands overlap so little that this average may be what gives it most of them, so they and the Sommerfeld coefficient are only rough.", "The crystal's relaxation began in space group C2/m with 15 atoms in the primitive cell, and didn't keep that symmetry.", "Through its 8 O, Cm1 shares edges with 8 Cm and 2 Os, and corners with 6 Os. Through its 12 O, Cm2 shares faces with 4 Cm and 4 Os, edges with 4 Cm, and corners with 4 Cm and 2 Os. Through its 6 O, Os shares faces with 4 Cm, edges with 1 Cm and 1 Os, and corners with 5 Cm.", "The formation energy is relative to antiferromagnetic distorted double hcp Cm, hcp Os and O₂ molecules.", "Another structure of this formula, one built by analogy with a form of La₃Os₂O₁₀, in space group C2/m, lies 3 meV per atom above the crystal, which counts as a tie, and has nearly the same volume.", "Any gap is under 0.05 eV, as the valence and conduction bands touch or nearly do. They are at most 0.01 eV apart.", "With spin–orbit coupling any gap is at most 0.04 eV."]}, "run_times": {"relaxation_and_ground_state": ["r²SCAN single point, 9 runs (15 atoms, spin-polarised): from 51 s to 2.5 min (both of those: 96 k-points, light settings) on 4 vCPUs (Intel Xeon), summing to 14 min.", "r²SCAN single point, 34 runs (spin-polarised): from 13 s (30 atoms, 60 k-points, light settings) to 10 min (30 atoms, 288 k-points) on 16 vCPUs, summing to 66 min.", "r²SCAN relaxation, 9 runs (spin-polarised): from 3.9 min (15 atoms, 243 k-points, 9 steps) to 51 min (30 atoms, 288 k-points, 18 steps) on 16 vCPUs, summing to 2.8 h.", "r²SCAN single point with band energies, 2 runs (30 atoms, 288 k-points, spin-polarised): 3.9 min (bands at 16 k-points) and 8.9 min (bands at 321 k-points) on 16 vCPUs (Intel Xeon).", "r²SCAN single point with density of states (30 atoms, 60 k-points, 480-point k-mesh for the density of states, spin-polarised): 2.5 min on 16 vCPUs (Intel Xeon).", "r²SCAN+SOC single point with density of states (30 atoms, 60 k-points, 480-point k-mesh for the density of states): 21 min on 16 vCPUs (AMD EPYC).", "r²SCAN+SOC single point with band energies (30 atoms, 60 k-points, bands at 13 k-points): 7.5 min on 16 vCPUs (AMD EPYC).", "Together these used 75 vCPU-hours."]}}